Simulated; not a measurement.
{"material": "P6/mmm YSi₂(11-20) on C2/m NbAs₂(20-1)", "family": "joints between two conductors", "design": {"substrate": "NbAs2", "film": "YSi2 P6/mmm", "fit": 1}, "method": "One abrupt interface between two stoichiometric slabs in vacuum, at 0 K, with the film strained to the substrate. Indices are on the axes of each space group's standard setting. Each crystal was relaxed beforehand in r²SCAN+rVV10 in VASP. The learned potential PET-MAD ranked its faces and endings, and with D3 chose the arrangement, and but for magnetic metals and some other magnets set the film's thinning and inner displacements and each slab's far face, which DFT holds as they are. r²SCAN+rVV10 in our DFT code (PAW, 480 eV, dipole correction) relaxed up to 6 Å on each side of the interface, and the same atoms of each slab alone, for up to three pairs of endings. The values are those of the pair with the highest work of separation less the cost of its two cuts, which is the potential's less what the bare slabs gain in DFT.", "check_against_measurements": {"summary": "The works were compared with published values for 30 pairs. The 6 pairs of solid elements, whose values rest on estimated surface energies, were 0.27 J/m² off (root mean square), but the 24 of a metal on a carbide, nitride or boride, mostly measured as liquid drops and then raised by 28% (the median by which the solid metals' calculated surface energies exceed their liquids' measured surface tensions), were 1.3 J/m² too high on average, and their differences hardly beat predicting none (1.15 against 1.26 J/m²). The work functions of 41 faces, nearly all of elements, were 0.31 eV off, and 0.11 eV too low on average. Works between other compounds, and the distance, are unchecked. About a fifth of the library was added after this comparison: most of its magnets, ordered alloys and semimetals, every crystal of over 24 atoms, and those with Pr, Nd or a noble gas.", "properties": {"work of separation": {"bar": "missed, with an error in a change of 1.18 J/m², against a bar of 0.45 and 1.44 for predicting no change", "least_change_taken_as_resolved": "1.45 J/m²"}, "contact potential": {"bar": "missed, with an error in a change of 0.41 eV, against a bar of 0.30 and 0.82 for predicting no change", "least_change_taken_as_resolved": "0.45 eV"}}}, "warnings": ["Nothing tests how far the two crystals would react in time, or whether this interface could be grown. Other faces, endings or oxygen contents can give very different values."], "caution": "Some of these results are doubtful; see the notes after them.", "substrate": {"formula": "NbAs2", "space_group": "C2/m", "lattice_lengths_A": [9.362, 3.405, 7.82], "face": "(20-1)", "cells_in_the_ending": 1, "outer_planes_before_relaxing": "As₂, Nb at 0.8 Å, Nb at 1.9 Å, As₂ at 2.6 Å", "on_the_relaxed_bare_face": "each element's outermost atom lies at a depth of 0.0 Å for As and 0.8 Å for Nb", "bare_work_function_eV": 5.06}, "film": {"formula": "YSi2", "space_group": "P6/mmm", "lattice_lengths_A": [4.067, 4.067, 3.975], "face": "(11-20)", "cells_in_the_ending": 1, "outer_planes_before_relaxing": "YSi₂, YSi₂ at 2.0 Å", "on_the_relaxed_bare_face": "each element's outermost atom lies at a depth of 0.0 Å for Si and 0.3 Å for Y", "note": "The lattice lengths are the unstrained crystal's, and the bare levels the strained film's.", "bare_work_function_eV": 3.79}, "fit": "6 cells of YSi₂(11-20) on 7 of NbAs₂(20-1), with [1-10-3] along [102], in 163.5 Å² and 234 atoms; the film is strained by −0.3% and −2.4% in the plane and +2.1% along its normal", "values": {"work_of_separation_J_per_m2": 1.46, "shortest_distance_across_A": 2.35, "contact_potential_eV": -1.27}, "standard_errors": {}, "definitions": {"work_of_separation_J_per_m2": "The energy to part the interface into two relaxed slabs, with the film still strained.", "shortest_distance_across_A": "The shortest distance between an atom of the substrate and one of the film.", "contact_potential_eV": "The film's work function less the substrate's, on the bare faces that join."}, "search": ["the learned potential PET-MAD, with D3's dispersion, relaxed 32 placings, and has a work of separation of 1.85 J/m² for this one", "NbAs₂ ends, before relaxing and in one cell of its face, in As₂, Nb at 0.8 Å, Nb at 1.9 Å, As₂ at 2.6 Å", "YSi₂ ends, before relaxing and in one cell of its face, in YSi₂, YSi₂ at 2.0 Å"], "other_endings": [], "bonding": "shortest distance across 2.35 Å (Si–As, the film's atom first); contacts within 1.17 times their covalent radii and 0.7 Å of both atoms' shortest: Si–As 6.7 per nm² at 2.35–2.63 Å, Si–Nb 4.3 per nm² at 2.68–3.05 Å, Y–As 8.6 per nm² at 2.81–3.21 Å, Y–Nb 1.8 per nm² at 3.23–3.46 Å", "structure": {"cell_A": [[0.0, 13.717, 0.0], [-11.916, -6.859, 0.0], [0.0, 0.0, 38.4]], "symbols": "As As Nb Nb As As As As Nb Nb As As As As Nb Nb As As As As Nb Nb As As As As Nb Nb As As As As Nb Nb As As As As Nb Nb As As As As Nb Nb As As As As Nb Nb As As As As Nb Nb As As As As Nb Nb As As As As Nb Nb As As As As Nb Nb As As As As Nb Nb As As As As Nb Nb As As As As Nb Nb As As As As Nb Nb As As As As Nb Nb As As As As Nb Nb As As As As Nb Nb As As As As Nb Nb As As Y Si Si Y Si Si Y Si Si Y Si Si Y Si Si Y Si Si Y Si Si Y Si Si Y Si Si Y Si Si Y Si Si Y Si Si Y Si Si Y Si Si Y Si Si Y Si Si Y Si Si Y Si Si Y Si Si Y Si Si Y Si Si Y Si Si Y Si Si Y Si Si Y Si Si Y Si Si Y Si Si Y Si Si Y Si Si Y Si Si Y Si Si Y Si Si Y Si Si Y Si Si Y Si Si Y Si Si", "substrate_atoms": 126, "positions_from_the_learned_potential_A": [[-10.21, 6.19, 7.01], [-10.21, 2.37, 7.2], [-8.51, 4.29, 7.8], [-10.21, 0.28, 8.89], [-8.51, 2.24, 9.46], [-10.21, 5.13, 9.71], [-8.51, 6.85, 11.6], [-8.51, 2.92, 11.82], [-10.21, 4.88, 12.42], [-8.51, 0.85, 13.52], [-10.21, 2.81, 14.12], [-8.51, 5.74, 14.34], [-8.5, 0.55, 16.17], [-10.23, 3.54, 16.43], [-8.5, 5.45, 17.06], [-10.24, 1.43, 17.96], [-8.59, 3.32, 18.77], [-10.18, 6.31, 19.0], [-6.81, 6.19, 7.01], [-6.8, 2.37, 7.2], [-5.11, 4.29, 7.8], [-6.81, 0.28, 8.89], [-5.11, 2.24, 9.46], [-6.81, 5.13, 9.71], [-5.11, 6.85, 11.6], [-5.11, 2.92, 11.82], [-6.81, 4.88, 12.42], [-5.11, 0.85, 13.52], [-6.81, 2.81, 14.12], [-5.11, 5.73, 14.34], [-5.11, 0.61, 16.23], [-6.81, 3.49, 16.46], [-5.13, 5.44, 17.03], [-6.79, 1.45, 18.15], [-5.1, 3.37, 18.94], [-6.74, 6.42, 18.97], [-8.51, -0.67, 7.01], [-8.51, -4.48, 7.2], [-6.81, -2.57, 7.8], [-8.51, 7.13, 8.89], [-6.81, 9.1, 9.46], [-8.51, -1.72, 9.71], [-6.81, -0.01, 11.6], [-6.81, 9.77, 11.82], [-8.51, -1.98, 12.42], [-6.81, 7.7, 13.52], [-8.51, -4.05, 14.12], [-6.8, -1.13, 14.32], [-6.83, 7.42, 16.24], [-8.53, -3.41, 16.48], [-6.88, -1.42, 17.02], [-8.51, 8.29, 18.2], [-6.78, -3.46, 18.86], [-8.58, -0.29, 19.0], [-3.4, 6.19, 7.01], [-3.4, 2.37, 7.2], [-1.7, 4.29, 7.8], [-3.4, 0.28, 8.89], [-1.7, 2.24, 9.46], [-3.4, 5.13, 9.71], [-1.7, 6.85, 11.6], [-1.7, 2.92, 11.82], [-3.4, 4.88, 12.42], [-1.7, 0.85, 13.52], [-3.4, 2.81, 14.12], [-1.7, 5.71, 14.32], [-1.64, 0.58, 16.29], [-3.41, 3.47, 16.47], [-1.66, 5.4, 17.02], [-3.45, 1.42, 18.19], [-1.68, 3.37, 18.89], [-3.36, 6.16, 18.82], [-5.1, -0.67, 7.01], [-5.1, 9.23, 7.2], [-3.4, 11.15, 7.8], [-5.11, 7.13, 8.89], [-3.4, 9.1, 9.46], [-5.1, -1.72, 9.71], [-3.4, -0.01, 11.6], [-3.4, 9.77, 11.82], [-5.11, -1.98, 12.42], [-3.4, 7.7, 13.52], [-5.11, 9.66, 14.12], [-3.4, -1.14, 14.3], [-3.41, 7.41, 16.18], [-5.14, 10.39, 16.38], [-3.37, -1.36, 16.94], [-5.06, 8.33, 18.08], [-3.37, 10.26, 18.52], [-5.13, -0.71, 18.77], [-11.91, -0.67, 7.01], [-11.91, -4.48, 7.2], [-10.21, -2.57, 7.8], [-11.91, -6.58, 8.89], [-10.21, -4.62, 9.46], [-11.91, -1.72, 9.71], [-10.21, -0.01, 11.6], [-10.21, -3.94, 11.82], [-11.92, -1.98, 12.42], [-10.21, 7.7, 13.52], [-0.0, 2.81, 14.12], [-10.21, -1.13, 14.34], [-10.22, 7.41, 16.29], [-11.88, -3.42, 16.49], [-10.18, -1.42, 17.04], [-11.88, -5.42, 18.26], [-10.2, -3.46, 18.83], [-11.85, -0.43, 18.91], [-1.7, -0.67, 7.01], [-1.7, 9.23, 7.2], [-11.92, 4.29, 7.8], [-1.7, 7.13, 8.89], [-0.0, 9.1, 9.46], [-1.7, 11.99, 9.71], [-11.92, 6.85, 11.6], [-11.92, 2.92, 11.82], [-1.7, 11.73, 12.42], [-0.0, 7.7, 13.52], [-1.7, 9.66, 14.12], [-11.91, 5.75, 14.38], [-0.02, 7.39, 16.18], [-1.66, 10.35, 16.46], [-0.0, 12.3, 17.17], [-1.73, 8.24, 18.12], [-11.88, 3.14, 19.11], [-1.8, -0.52, 19.04], [-1.18, 6.84, 31.12], [-2.13, 4.0, 31.39], [-10.16, -0.62, 31.39], [-4.16, 5.12, 29.3], [-11.08, -1.15, 29.28], [-1.21, 4.53, 29.29], [-1.18, 6.84, 27.21], [-2.17, 3.98, 27.24], [-10.12, -0.6, 27.24], [-4.15, 5.1, 25.22], [-11.08, -1.14, 25.18], [-1.16, 4.54, 25.22], [-1.17, 6.84, 23.21], [-2.2, 3.92, 23.23], [-10.09, -0.57, 23.13], [-4.26, 4.99, 21.27], [-11.15, -1.22, 21.11], [-1.3, 4.53, 21.18], [-7.14, 3.41, 31.12], [-8.09, 0.57, 31.39], [-4.2, 2.81, 31.39], [-10.12, 1.69, 29.3], [-5.12, 2.28, 29.28], [-7.17, 1.1, 29.29], [-7.14, 3.41, 27.21], [-8.12, 0.55, 27.24], [-4.16, 2.83, 27.24], [-10.11, 1.71, 25.15], [-5.15, 2.27, 25.2], [-7.19, 1.1, 25.14], [-7.12, 3.44, 23.27], [-8.02, 0.61, 22.92], [-4.23, 2.74, 23.06], [-10.1, 1.72, 21.17], [-4.84, 0.9, 20.48], [-6.75, 2.33, 20.65], [-11.11, -3.45, 31.12], [-0.14, 0.57, 31.39], [-8.17, -4.05, 31.39], [-2.17, 1.69, 29.3], [-9.09, -4.58, 29.28], [-11.14, -5.76, 29.29], [-11.11, -3.45, 27.21], [-0.18, 0.55, 27.24], [-8.14, -4.03, 27.24], [-2.17, 1.68, 25.22], [-9.12, -4.58, 25.19], [-11.12, -5.74, 25.2], [-11.12, -3.45, 23.2], [-0.2, 0.54, 23.16], [-8.19, -4.07, 23.08], [-2.12, 1.66, 21.25], [-9.14, -4.65, 20.85], [-11.21, -5.72, 21.06], [-5.15, -0.02, 31.12], [-6.1, -2.86, 31.39], [-2.21, -0.62, 31.39], [-8.13, -1.74, 29.3], [-3.13, -1.15, 29.28], [-5.19, -2.33, 29.29], [-5.15, -0.02, 27.21], [-6.14, -2.88, 27.24], [-2.18, -0.6, 27.24], [-8.12, -1.75, 25.17], [-3.12, -1.15, 25.17], [-5.16, -2.31, 25.2], [-5.14, -0.02, 23.3], [-6.1, -2.89, 23.11], [-2.24, -0.68, 23.01], [-8.17, -1.86, 21.24], [-2.9, 11.25, 20.59], [-5.13, -1.84, 21.05], [-9.12, 6.84, 31.12], [-10.07, 4.0, 31.39], [-6.19, 6.24, 31.39], [-0.19, 11.98, 29.3], [-7.1, 5.71, 29.28], [-9.16, 4.53, 29.29], [-9.12, 6.84, 27.21], [-10.11, 3.98, 27.24], [-6.15, 6.26, 27.24], [-0.18, 11.97, 25.16], [-7.12, 5.73, 25.19], [-9.13, 4.56, 25.2], [-9.14, 6.85, 23.24], [-10.06, 4.01, 23.08], [-6.02, 6.38, 23.18], [-0.13, 12.02, 21.17], [-7.18, 5.71, 21.26], [-9.18, 4.58, 20.91], [-3.17, 10.27, 31.12], [-4.11, 7.43, 31.39], [-0.23, 9.67, 31.39], [-6.14, 8.55, 29.3], [-1.15, 9.14, 29.28], [-3.2, 7.96, 29.29], [-3.16, 10.27, 27.21], [-4.15, 7.41, 27.24], [-0.19, 9.69, 27.24], [-6.16, 8.57, 25.21], [-1.18, 9.11, 25.19], [-3.25, 7.91, 25.1], [-3.16, 10.25, 23.31], [-3.91, 7.55, 22.58], [-0.2, 9.66, 23.08], [-6.27, 8.58, 21.17], [-1.48, 9.05, 20.92], [-3.59, 8.04, 20.24]], "relaxed_positions_A": [[-10.21, 6.19, 7.01], [-10.21, 2.37, 7.2], [-8.51, 4.29, 7.8], [-10.21, 0.28, 8.89], [-8.51, 2.24, 9.46], [-10.21, 5.13, 9.71], [-8.51, 6.85, 11.6], [-8.51, 2.92, 11.82], [-10.21, 4.88, 12.42], [-8.51, 0.85, 13.52], [-10.21, 2.81, 14.12], [-8.52, 5.74, 14.34], [-8.51, 0.57, 16.18], [-10.25, 3.56, 16.43], [-8.53, 5.46, 17.07], [-10.27, 1.47, 17.99], [-8.63, 3.35, 18.8], [-10.22, 6.3, 19.01], [-6.81, 6.19, 7.01], [-6.8, 2.37, 7.2], [-5.11, 4.29, 7.8], [-6.81, 0.28, 8.89], [-5.11, 2.24, 9.46], [-6.81, 5.13, 9.71], [-5.11, 6.85, 11.6], [-5.11, 2.92, 11.82], [-6.81, 4.88, 12.42], [-5.11, 0.85, 13.52], [-6.81, 2.81, 14.12], [-5.11, 5.74, 14.34], [-5.14, 0.6, 16.23], [-6.82, 3.51, 16.45], [-5.14, 5.45, 17.05], [-6.84, 1.5, 18.13], [-5.1, 3.37, 18.95], [-6.78, 6.4, 18.98], [-8.51, -0.67, 7.01], [-8.51, -4.48, 7.2], [-6.81, -2.57, 7.8], [-8.51, 7.13, 8.89], [-6.81, 9.1, 9.46], [-8.51, -1.72, 9.71], [-6.81, -0.01, 11.6], [-6.81, 9.77, 11.82], [-8.51, -1.98, 12.42], [-6.81, 7.7, 13.52], [-8.51, -4.05, 14.12], [-6.81, -1.12, 14.34], [-6.84, 7.42, 16.25], [-8.55, -3.39, 16.51], [-6.87, -1.39, 17.07], [-8.53, 8.28, 18.2], [-6.82, -3.5, 18.91], [-8.61, -0.29, 19.02], [-3.4, 6.19, 7.01], [-3.4, 2.37, 7.2], [-1.7, 4.29, 7.8], [-3.4, 0.28, 8.89], [-1.7, 2.24, 9.46], [-3.4, 5.13, 9.71], [-1.7, 6.85, 11.6], [-1.7, 2.92, 11.82], [-3.4, 4.88, 12.42], [-1.7, 0.85, 13.52], [-3.4, 2.81, 14.12], [-1.71, 5.73, 14.33], [-1.67, 0.6, 16.27], [-3.42, 3.48, 16.48], [-1.68, 5.41, 17.04], [-3.44, 1.44, 18.2], [-1.66, 3.34, 18.9], [-3.37, 6.16, 18.87], [-5.1, -0.67, 7.01], [-5.1, 9.23, 7.2], [-3.4, 11.15, 7.8], [-5.11, 7.13, 8.89], [-3.4, 9.1, 9.46], [-5.1, -1.72, 9.71], [-3.4, -0.01, 11.6], [-3.4, 9.77, 11.82], [-5.11, -1.98, 12.42], [-3.4, 7.7, 13.52], [-5.11, 9.66, 14.12], [-3.4, -1.12, 14.31], [-3.41, 7.39, 16.19], [-5.16, 10.39, 16.42], [-3.39, -1.35, 16.98], [-5.08, 8.32, 18.1], [-3.38, 10.26, 18.59], [-5.12, -0.64, 18.82], [-11.91, -0.67, 7.01], [-11.91, -4.48, 7.2], [-10.21, -2.57, 7.8], [-11.91, -6.58, 8.89], [-10.21, -4.62, 9.46], [-11.91, -1.72, 9.71], [-10.21, -0.01, 11.6], [-10.21, -3.94, 11.82], [-11.92, -1.98, 12.42], [-10.21, 7.7, 13.52], [0.0, 2.81, 14.12], [-10.21, -1.11, 14.34], [-10.23, 7.42, 16.26], [-11.87, -3.39, 16.49], [-10.18, -1.38, 17.06], [-11.89, -5.41, 18.22], [-10.19, -3.49, 18.88], [-11.85, -0.43, 18.93], [-1.7, -0.67, 7.01], [-1.7, 9.23, 7.2], [-11.92, 4.29, 7.8], [-1.7, 7.13, 8.89], [-0.0, 9.1, 9.46], [-1.7, 11.99, 9.71], [-11.92, 6.85, 11.6], [-11.92, 2.92, 11.82], [-1.7, 11.73, 12.42], [0.0, 7.7, 13.52], [-1.7, 9.66, 14.12], [-11.92, 5.75, 14.36], [-0.03, 7.39, 16.2], [-1.68, 10.35, 16.48], [-0.02, 12.32, 17.14], [-1.75, 8.24, 18.14], [-11.91, 3.09, 19.25], [-1.79, -0.54, 19.04], [-1.14, 6.8, 31.21], [-2.09, 3.97, 31.48], [-10.12, -0.66, 31.48], [-4.12, 5.09, 29.39], [-11.04, -1.18, 29.37], [-1.18, 4.5, 29.37], [-1.14, 6.8, 27.3], [-2.13, 3.94, 27.33], [-10.09, -0.63, 27.32], [-4.11, 5.07, 25.33], [-11.04, -1.16, 25.26], [-1.12, 4.52, 25.31], [-1.14, 6.8, 23.31], [-2.18, 3.92, 23.32], [-10.12, -0.63, 23.17], [-4.23, 4.96, 21.35], [-11.17, -1.24, 21.13], [-1.29, 4.49, 21.24], [-7.1, 3.37, 31.21], [-8.05, 0.54, 31.48], [-4.16, 2.77, 31.48], [-10.08, 1.66, 29.39], [-5.08, 2.25, 29.37], [-7.14, 1.07, 29.37], [-7.1, 3.37, 27.3], [-8.09, 0.51, 27.33], [-4.13, 2.8, 27.32], [-10.08, 1.67, 25.28], [-5.1, 2.25, 25.26], [-7.13, 1.08, 25.24], [-7.11, 3.39, 23.36], [-8.01, 0.49, 23.12], [-4.2, 2.69, 23.11], [-9.93, 1.66, 21.2], [-4.71, 0.88, 20.67], [-6.58, 2.33, 20.72], [-11.07, -3.49, 31.21], [-0.11, 0.54, 31.48], [-8.14, -4.08, 31.48], [-2.13, 1.66, 29.39], [-9.05, -4.61, 29.37], [-11.11, -5.79, 29.37], [-11.07, -3.49, 27.3], [-0.14, 0.51, 27.33], [-8.1, -4.06, 27.32], [-2.13, 1.66, 25.33], [-9.06, -4.62, 25.28], [-11.08, -5.75, 25.3], [-11.1, -3.46, 23.31], [-0.14, 0.5, 23.26], [-8.17, -4.09, 23.17], [-2.03, 1.68, 21.35], [-9.1, -4.63, 20.93], [-11.15, -5.73, 21.16], [-5.12, -0.06, 31.21], [-6.06, -2.89, 31.48], [-2.18, -0.66, 31.48], [-8.09, -1.77, 29.39], [-3.1, -1.18, 29.37], [-5.15, -2.36, 29.37], [-5.11, -0.06, 27.3], [-6.1, -2.91, 27.33], [-2.14, -0.63, 27.32], [-8.09, -1.79, 25.28], [-3.09, -1.2, 25.24], [-5.14, -2.37, 25.26], [-5.11, -0.07, 23.45], [-6.04, -2.91, 23.13], [-2.2, -0.69, 23.09], [-8.13, -1.9, 21.28], [-2.88, 11.23, 20.68], [-5.07, -1.66, 21.07], [-9.09, 6.8, 31.21], [-10.04, 3.97, 31.48], [-6.15, 6.2, 31.48], [-0.15, 11.95, 29.39], [-7.07, 5.68, 29.37], [-9.12, 4.5, 29.37], [-9.09, 6.8, 27.3], [-10.07, 3.94, 27.33], [-6.11, 6.23, 27.32], [-0.13, 11.96, 25.31], [-7.08, 5.69, 25.27], [-9.1, 4.53, 25.29], [-9.09, 6.81, 23.35], [-10.01, 3.96, 23.19], [-5.98, 6.33, 23.27], [-0.09, 12.01, 21.24], [-7.14, 5.69, 21.3], [-9.14, 4.52, 21.06], [-3.13, 10.23, 31.21], [-4.08, 7.4, 31.48], [-0.19, 9.63, 31.48], [-6.11, 8.52, 29.39], [-1.11, 9.11, 29.37], [-3.16, 7.93, 29.37], [-3.13, 10.23, 27.3], [-4.11, 7.37, 27.33], [-0.16, 9.66, 27.32], [-6.13, 8.51, 25.35], [-1.13, 9.08, 25.24], [-3.21, 7.89, 25.2], [-3.11, 10.21, 23.39], [-3.88, 7.51, 22.67], [-0.15, 9.63, 23.11], [-6.26, 8.52, 21.26], [-1.48, 8.93, 21.04], [-3.59, 8.04, 20.31]], "largest_force_eV_per_A": 0.058}, "notes_on_the_results": {"warnings": ["NbAs₂ has few states at its Fermi level, which its faces, strain or doping can therefore move, and it's calculated without spin–orbit coupling.", "The joined cell has rearranged, moving an atom of Si in YSi₂ by 1.5 Å, and another search could end elsewhere.", "The crystals have begun to react or mix, and the values include that. These atoms have lost at least half of their shortest bonds to their own crystal, and are bonded to the other: 1 Si of YSi₂ (from Si to As)."]}, "run_times": ["structure search with the learned potential PET-MAD and D3 (234 atoms): 366 s on 16 vCPUs (AMD EPYC).", "r²SCAN+rVV10 relaxation of a slab in our DFT code, 3 runs (108 to 234 atoms): 191 to 782 s each on 16 vCPUs (Intel Xeon).", "r²SCAN+rVV10 single point of a slab in our DFT code (234 atoms): 450 s on 60 vCPUs (Intel Xeon).", "r²SCAN+rVV10 single point of a slab in our DFT code, 2 runs (108 to 126 atoms): 248 to 387 s each on 16 vCPUs (Intel Xeon)."]}